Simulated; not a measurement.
{"formula": "NbVO4", "space_group": "P2_1/c", "property": "lattice thermal conductivity", "of": {"temperature_K": 600}, "method": {"name": "the phonons' Boltzmann equation with three-phonon, four-phonon and isotope scattering but none by spins, and wave-like tunnelling between branches, on forces from r²SCAN+U", "program": "The DFT code, phono3py 4.13 and FourPhonon 1.3, with our own scripts for the force constants", "known_error": "Our test against measurement left out runs that failed such a check."}, "notes": ["The crystal is taken as perfectly ordered, and any mixing of its elements on one kind of site, as in a solid solution, would usually lower the conductivity, and greatly if their masses differ widely.", "Wavevectors q are in the reciprocal axes of the conventional cell.", "The remaining notes are on the crystal's structure and ground state.", "In our tests on oxides, the gap in r²SCAN with a U missed measured ones by 0.5 eV on average, and was about as often too wide as too narrow.", "r²SCAN+U can choose the wrong magnetic order, or give one to a crystal that really has none.", "With a U, an order of the d orbitals can distort a crystal far more than it really does."], "caution": "Some of these results are doubtful; see the notes after them.", "structure": {"cell": {"a": 4.9, "b": 4.533, "c": 11.703, "beta": 90.09}, "sites": [["Nb", "4e", 0.2459, 0.0044, 0.3275], ["V", "4e", 0.2524, 0.0005, 0.0654], ["O", "4e", 0.0723, 0.7428, 0.691], ["O", "4e", 0.0869, 0.735, 0.4375], ["O", "4e", 0.4183, 0.2476, 0.4377], ["O", "4e", 0.4249, 0.2166, 0.192]], "relaxed_in": "r²SCAN+U (U = 1 eV on V)", "starting_structure": "a calculated one from the Materials Project"}, "values": {"conductivity_W_per_m_K": null}, "ground_state": {"method": "r²SCAN+U", "program": "dft", "energy_above_hull_meV_per_atom": 19, "magnetic_order": "antiferromagnetic"}, "notes_on_the_results": {"notes": ["The conductivity isn't settled, since the fitted force constants miss the cubic forces by 26.6%, where the limit is 25%. That is a failure of the fit, which in a magnet or a metal can come of the electrons changing their state as the atoms move.", "The solution itself came to 3.55 W/(m K), as a mean over directions. That and the figures below may be far off, and count as no values. The force constants were fitted to the forces in 36 randomly displaced supercells, with Born charges found by perturbation theory with PBEsol+U, on the crystal as relaxed in that, with a U of 2.4 eV on V.", "By direction, the solution came to 3.71 W/(m K) along a, 3.51 along b and 3.43 along c.", "The forces are those of the antiferromagnetic state that was calculated, at 0 K. Its spins or orbitals then have less symmetry than the crystal, so the fit averages the force constants over their domains, and misses the harmonic forces by 1.3%. Heat that the spins carry is left out, and so is their scattering of phonons. That scattering would lower the lattice's part, above all where the spins are disordered. In our test at 300 K, MnF₂, MnO and MnTe, and NiO and Fe₂O₃ with a U, came out at 0.7 to 1.4 times their measured conductivities, but Cr₂O₃ at 3.4 times.", "The heat capacity is 3.54 MJ/(m³ K). In displacements as large as classical thermal motion's, the cubic forces are 22% of the harmonic ones. The strongest bonds set that figure, which says little of a loosely held atom. Over all the modes, most of which carry little heat, the phonons' widths are on average 5.1% of their frequencies. Four-phonon collisions make 11% of the scattering of those that carry the heat.", "Half of the heat is carried by phonons below 84 cm⁻¹, and nine tenths below 256, in a spectrum that reaches 805. Half is carried by free paths of over 13 nm, in modes that hold 0.55% of the heat capacity. Half is carried by phonons that are faster than 3.7 km/s, and half by those that live longer than 2.6 ps. These medians follow whichever modes still carry the heat, so more scattering can raise them.", "By frequency, in steps of 50 cm⁻¹ from zero, the shares of the heat are 20, 40, 15, 9, 5, 3, 2 and 1%, with 4% above 400. By branch, counted from the lowest at each wavevector, the first 6 carry 26, 17, 18, 4, 8 and 2%, and the other 66 together 26%.", "These are the 8 modes with the largest shares of the heat on this mesh of 243 wavevectors, each with its number of equivalent wavevectors, its frequency, speed and lifetime, and their joint share: branch 3 at q = (0, 1/9, 0), ×2, 62 cm⁻¹, 7.5 km/s, 8.4 ps, 4.5%; branch 3 at q = (0, 0, 1/3), ×2, 76 cm⁻¹, 7.7 km/s, 5.5 ps, 4.0%; branch 1 at q = (1/9, 0, 0), ×2, 33 cm⁻¹, 4.2 km/s, 26 ps, 4.0%; branch 3 at q = (1/9, 0, 0), ×2, 59 cm⁻¹, 7.7 km/s, 6.3 ps, 3.1%; branch 1 at q = (1/9, 1/9, 0), ×4, 39 cm⁻¹, 3.2 km/s, 17 ps, 2.8%; branch 1 at q = (0, 1/9, 1/3), ×4, 46 cm⁻¹, 3.5 km/s, 12 ps, 2.8%; branch 1 at q = (0, 0, 1/3), ×2, 41 cm⁻¹, 4.0 km/s, 12 ps, 2.4%; branch 2 at q = (1/9, 1/9, 0), ×4, 48 cm⁻¹, 4.1 km/s, 7.6 ps, 2.0%. The modes nearest Γ also stand for the longer waves that the mesh misses, so their shares, and those of the lowest frequencies, depend on the mesh.", "It would be 9% higher without four-phonon scattering, the same with one isotope of each element, and the same by relaxation times. Tunnelling between modes gives 31% of it, or 1.1 W/(m K), which is left out of the shares of the heat above. Our own correction for the longest sound waves, which phono3py's mesh samples poorly, gives 12% of the conductivity. In grains of 100 nm, whose walls scatter every phonon, it is 3.10 W/(m K), or 87% as much. That includes 1.1 W/(m K) of tunnelling, which was calculated again with the walls' scattering added to the modes' widths. Of the heat in those grains, tunnelling aside, half is carried below 95 cm⁻¹ and nine tenths below 290, and the lowest three branches carry 54%. With tunnelling, the conductivity within such a grain is 3.22 W/(m K) along a, 3.08 along b and 3.00 along c. Tunnelling isn't calculated again for the mean values without four-phonon scattering and with one isotope of each element, but is held at 1.1 W/(m K).", "By the fitted force constants, the lowest optical mode at Γ is 94 cm⁻¹, moving the atoms mostly along a, with 84% of its kinetic energy on Nb; and the lowest mode of the waves that double the cell, at q = (0, 0, 1/2), is 56 cm⁻¹, with 60% of its kinetic energy on Nb, 21% on V and 19% on O. A mode can be low because its atoms are heavy, so these shares needn't show which atom is held most loosely.", "At 600 K its phonons are strongly damped. Heat then also shifts their frequencies, which is left out, and can change the value by a third or more.", "A separate calculation of its harmonic spectrum, by frozen waves, found no imaginary mode at its own wavevectors.", "The remaining notes are on the crystal's structure and ground state.", "The crystal's relaxation began in space group Pbcn with 24 atoms in the primitive cell, and didn't keep that symmetry.", "The crystal lies 19 meV per atom above another structure of this formula, one from OQMD in space group C2/m.", "Against the structure on which the magnetic orders were first compared, the lowest one's relaxation shifts atoms by up to 0.06 Å."]}, "run_times": {"this_property": ["Drawing of randomly displaced supercells: 4 s on 4 vCPUs (AMD EPYC).", "r²SCAN+U single point, 40 runs (spin-polarised): from 2.9 min (192 atoms, 4 k-points) to 14 min (240 atoms, 2×2×2 k-mesh) on 16 vCPUs (AMD EPYC), summing to 3.7 h.", "PBEsol+U single point, 3 runs (48 atoms, spin-polarised): from 12 s (18 k-points) to 42 s (96 k-points) on 16 vCPUs (AMD EPYC), summing to 69 s.", "PBEsol+U search for the lowest filling of the orbitals (48 atoms, 9 k-points, spin-polarised, light settings): 2.4 min on 16 vCPUs (AMD EPYC).", "PBEsol+U relaxation (48 atoms, 18 k-points, spin-polarised, 8 steps): 39 s on 16 vCPUs (AMD EPYC).", "PBEsol+U single point with band energies, 3 runs (48 atoms, 96 k-points, spin-polarised): from 45 s (bands at 25 k-points) to 85 s (bands at 54 k-points) on 16 vCPUs (AMD EPYC), summing to 3.0 min.", "PBEsol+U DFPT permittivity and Born charges with their ground state (48 atoms, 48 k-points, 96-point k-mesh for the field's response in a reduced basis, spin-polarised): 22 min on 32 vCPUs (AMD EPYC).", "phono3py and FourPhonon, phonon Boltzmann transport with three-phonon scattering and randomly sampled four-phonon processes, after a fit of force constants to given forces (24 atoms, 243 three-phonon q-points): 11 min on 16 vCPUs (AMD EPYC).", "Together these used 76 vCPU-hours."]}}